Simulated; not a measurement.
{"property": "adsorption energy", "adsorbate": "H2Se", "adsorbate_name": "hydrogen selenide", "adsorbate_formula": "H2Se", "surface": "bare C54-TiSi₂(001)", "series": ["Adsorption of the hydrides of Ge, As, Se and Br on bare C54-TiSi₂(001), changing the element", "Adsorption of the hydrides of group 16 on bare C54-TiSi₂(001), changing the element", "Adsorption of H2Se on bare silicides and aluminides, changing the compound"], "definition": "The energy of the slab with one adsorbate, less those of the relaxed clean slab and the free adsorbate, so that a negative one means binding. It has no zero-point, thermal or spin–orbit term.", "method": "Plane-wave PAW DFT in our DFT code, with a dipole correction and Gaussian smearing of 0.2 eV, extrapolated to none. r²SCAN+rVV10 relaxed the slabs at a cutoff of 570 eV with a shifted 2×2 mesh, and their energies are single points with a Γ-centred 3×3 mesh. rev-vdW-DF2, vdW-DF2, optB88-vdW and RPBE each relaxed the lowest structure and its references again, with no search of its own (so a looser form may be lower in it) and with the slab scaled to its own lattice, at 510 eV (570 for vdW-DF2 and optB88-vdW). VASP 6.6.1 repeated the main single points at 600 eV, from two starts of the spins and with a free moment. Its slabs had real-space projectors, and each of their starts began with a rough run in RPBE. The free adsorbate is in a box, at Γ with 0.01 eV of smearing. Our DFT code's cutoffs are the middle of a smooth edge, and its single points have its search for lower electronic states. The slab's runs have no spin.", "slab": "The slab was cut from the bulk crystal, with 4 atomic layers. The lowest 2 are held at the bulk's places. Its cell has 32 Ti and 64 Si, and one adsorbate on one side, which is 0.64 per nm².", "search": "The learned potential PET-MAD with D3 and another learned potential proposed poses from 208 starts and 24 further moves. DFT took a few steps in 13 trials, and went on to relax 7. The search was for the whole molecule, and didn't look for its reactions, whose products may lie much lower. Starts were put in contact, so a barrier may lie between the gas and a structure here.", "known_errors": "This sort of face wasn't checked against measurements. On others r²SCAN+rVV10 mostly bound small adsorbates too strongly, with mean errors of 23% for atoms, radicals and CO on bare metals, 31% for other molecules there and 41% on bare conducting compounds. Against the RPA on its own structures, on Cu, Ru, Mo and TiN, r²SCAN+rVV10 bound molecules more strongly by 0.42 eV on average (44%, in 38 cases), and atoms and radicals by 0.45 eV (12%, in 17). rev-vdW-DF2 did so by 21% and 13%. In 70 random cases, two searches that were at least as thorough as this one differed by over 0.05 eV in five (by up to 1.2 eV, or about 50%), and in a sixth only one of them found a minimum with the molecule whole. So a lower structure is missed in a few per cent or more. In 25 cases, 1.3 to 2 times the area moved the energy by 0.02 eV on average (1%), and 0.19 at most. On ten metallic faces two more held layers moved CO's and O's energies by 0.06 eV on average (2%), and by 0.13 at most.", "notes": ["This four-layer slab takes a slight (2×1) distortion, which is calculated and not a measured one.", "The energies here count from a higher, metastable form."], "adsorption_energy_eV": {"r²SCAN+rVV10": -0.93, "rev-vdW-DF2": -0.91, "vdW-DF2": null, "optB88-vdW": -0.95, "RPBE": -0.44, "r²SCAN+rVV10 in VASP": -0.94}, "why_null": {"vdW-DF2": "The slab doesn't keep its form in that functional, where atoms of the clean one moved by up to 1.1 Å."}, "agreement": "The 4 functionals agree on the sign. They span 0.51 eV, or 55% of r²SCAN+rVV10's value.", "lower_product_from_another_start": {"about": "So in r²SCAN+rVV10 the whole adsorbate is at best metastable. The barrier to this wasn't calculated and may be high, and other products may lie lower.", "binding": "It is split into HSe (bonded to the surface's Si and Ti) and H (bonded to the surface's Si and Ti). Within the adsorbate 1 Se–H bond opened.", "energy_from_the_same_zero_eV": {"r²SCAN+rVV10": -1.98, "rev-vdW-DF2": -1.91, "vdW-DF2": null, "optB88-vdW": -1.92, "RPBE": -1.35}, "why_null": {"vdW-DF2": "The slab doesn't keep its form in that functional, where atoms of the clean one moved by up to 1.1 Å."}}, "log10_of_the_desorption_rate_per_s": {"about": "Only an estimate, which takes the binding energy for the barrier. Its prefactor of 1e15 per second is assumed, and could be off by two or three powers of ten. Each 0.1 eV of error in the energy is about another, and r²SCAN+rVV10 mostly binds too strongly, so the true rate is probably higher, and may lie outside the range. A reaction may come first.", "150 °C": {"r²SCAN+rVV10": 4, "range_over_the_functionals": [4, 10]}, "300 °C": {"r²SCAN+rVV10": 7, "range_over_the_functionals": [7, 11]}}, "in_r²SCAN+rVV10": {"geometry": {"about": "A bond here is a distance within 0.4 Å of the sum of two covalent radii, or 0.3 Å with H.", "binding": "Its Se is bonded to 1 Ti of the surface.", "bonds_to_the_surface": {"adsorbate Se (which had bonds to 2 H) to surface Ti": {"ang": [2.72], "bond_index_ICOBI": [0.37]}}, "height_of_its_lowest_Se_over_the_outermost_Si_and_Ti_ang": 2.75, "its_most_changed_bonds_free_and_adsorbed_ang": {"Se–H": [[1.463, 1.477], [1.463, 1.473]]}, "angles_free_and_adsorbed_deg": {"at its bonded Se": [[90.7], [90.5]]}, "largest_move_in_the_slab_but_for_H_ang": {"Ti": 0.07}, "shortest_distance_to_its_periodic_images_ang": 11.11}, "parts_of_the_energy_eV": {"straining_the_slab": 0.02, "straining_the_adsorbate": 0.0, "joining_the_two_in_those_shapes": -0.95}, "rVV10's_term_within_the_whole_eV": -0.19, "bader_charges_e": {"net_on_the_adsorbate's_atoms": -0.01, "at_its_closest_bonds_before_and_after": {"adsorbate Se (which had bonds to 2 H)": [0.15, 0.11], "surface Ti": [1.23, 1.27]}}, "dipole_of_the_free_adsorbate_debye": 0.66, "work_function_clean_and_covered_eV": [3.84, 3.57], "d_band_centre_of_the_clean_site_from_the_fermi_level_eV": {"Ti": 0.97}, "vibrations": {"about": "Harmonic and unscaled. The slab is fixed but for atoms bonded to the adsorbate (unless 6.5 or more times as heavy as their partner), so some modes are partly the slab's. The zero-point change is with all of it fixed. The adsorbed list has only modes with over 12% of their kinetic energy on the adsorbate, so it may lack the Se–Ti stretching against the surface, in which mostly the slab's lighter atom moves. Modes against the surface are rough, and those under 100 cm⁻¹ aren't listed.", "free_per_cm": [2440, 2426, 1061], "adsorbed_per_cm": [2339, 2305, 1030, 453, 387, 138], "change_of_zero_point_energy_on_adsorption_eV": 0.06}, "other_relaxed_structures": [{"binding": "Its Se is bonded to 1 Ti of the surface.", "closest_bonds": ["adsorbate Se (which had bonds to 2 H) to surface Ti, 2.74 Å"], "energy_from_the_same_zero_eV": -0.9}], "structure": {"about": "In Å, from the slab's nearest atom, with z along the outward normal.", "cell_ang": [[12.547, 0.0, 0.0], [-1.763, 12.492, 0.0], [0.0, 0.0, 23.0]], "adsorbate": ["Se 0.13 -0.06 2.72", "H -0.12 1.36 3.01", "H -1.24 -0.40 3.15"], "nearest_atoms_of_the_slab": ["Ti 0.00 0.00 0.00", "Si -0.85 2.71 0.02", "Si 1.90 1.94 0.00", "Si -2.70 0.71 -0.08", "Si 0.86 -2.45 -0.07", "Si -1.66 -2.36 -0.07", "Si 2.78 -0.45 -0.01", "Ti 1.06 4.60 -0.06", "Ti -4.33 -1.65 -0.07", "Ti -3.59 3.13 -0.07"]}}, "as_the_other_functionals_relaxed_it": {"rev-vdW-DF2": {"lattice_longer_by_percent": 0.6, "bond_from_its_Se_to_Ti_ang": 2.71}, "optB88-vdW": {"lattice_longer_by_percent": 1.0, "bond_from_its_Se_to_Ti_ang": 2.73}, "RPBE": {"lattice_longer_by_percent": 1.3, "bond_from_its_Se_to_Ti_ang": 2.8}}, "orbital_levels_from_the_vacuum_eV": {"about": "An empty level within 1.2 eV of the vacuum is left out.", "r²SCAN+rVV10": {"free_adsorbate": {"highest_filled": -6.19}}}, "runs_below": "They are those on the slab with its adsorbate, and any that ran out of memory. The references' had like inputs, and are left out with their warnings. The first steps were stopped after six on purpose, which our DFT code can call a failure.", "run_times": ["relaxations with a learned potential, and not DFT (99 atoms): 21 s on one shared H100.", "search for poses with the learned potential PET-MAD-S 1.6.0 and D3 (99 atoms): 930 s on 16 vCPUs (AMD EPYC).", "r²SCAN+rVV10 first steps from several poses in our DFT code, 4 runs (99 atoms): 405 to 1,102 s each on 8 vCPUs (AMD EPYC).", "r²SCAN+rVV10 relaxation in our DFT code, 4 runs (99 atoms): 207 to 399 s each on 8 vCPUs (AMD EPYC, Intel Xeon).", "r²SCAN+rVV10 forces at displaced structures, for vibrations, in our DFT code (99 atoms): 1,282 s on 8 vCPUs (AMD EPYC).", "run in our DFT code that needed more memory, 2 runs: 457 to 565 s each on 8 vCPUs (AMD EPYC).", "r²SCAN+rVV10 single point in our DFT code (99 atoms): 904 s on 16 vCPUs (Intel Xeon).", "r²SCAN+rVV10 single point in our DFT code, 3 runs (99 atoms): 410 to 807 s each on 8 vCPUs (AMD EPYC, Intel Xeon).", "rev-vdW-DF2 relaxation in our DFT code, 2 runs (99 atoms): 109 to 254 s each on 8 vCPUs (AMD EPYC, Intel Xeon).", "rev-vdW-DF2 single point in our DFT code, 2 runs (99 atoms): 100 to 123 s each on 8 vCPUs (AMD EPYC, Intel Xeon).", "vdW-DF2 relaxation in our DFT code, 2 runs (99 atoms): 1,025 to 1,201 s each on 8 vCPUs (Intel Xeon).", "vdW-DF2 single point in our DFT code, 2 runs (99 atoms): 134 to 308 s each on 8 vCPUs (AMD EPYC, Intel Xeon).", "optB88-vdW relaxation in our DFT code, 2 runs (99 atoms): 216 to 788 s each on 8 vCPUs (AMD EPYC, Intel Xeon).", "optB88-vdW single point in our DFT code, 2 runs (99 atoms): 129 to 276 s each on 8 vCPUs (AMD EPYC, Intel Xeon).", "RPBE relaxation in our DFT code, 2 runs (99 atoms): 128 to 231 s each on 8 vCPUs (AMD EPYC, Intel Xeon).", "RPBE single point in our DFT code, 2 runs (99 atoms): 98 to 534 s each on 8 vCPUs (AMD EPYC, Intel Xeon)."]}